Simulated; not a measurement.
{"formula": "InBF4", "space_group": "Pmn2_1", "property": "electronic permittivity and Born charges", "method": {"name": "HSE06 perturbation theory, with the ions held, on the structure from r²SCAN", "program": "dft", "known_error": "In our tests of HSE06 on 19 crystals without moments, the electronic permittivity was typically 2% from the measured one, and at worst 35% too low."}, "notes": ["The indices and the reflectance, at normal incidence, hold well below the gap and above the vibrations, and the polarisability is by Clausius and Mossotti's relation. A single permittivity is a mean over directions, and the single index and the reflectance follow from the mean electronic permittivity. The principal indices are listed lowest first, and the birefringence is their spread.", "Tensors have x along a and y in the plane of a and b, and a Born tensor is that of the atom at its site's listed position, with a row for each direction of the field. An element's sites are numbered in the structure's order.", "The structure's stability wasn't tested in HSE06.", "The remaining notes are on the crystal's structure and ground state.", "The gap of a halide in r²SCAN is typically 25 to 35% too narrow, by our tests."], "caution": "The crystal's structure or ground state is in some doubt; see the notes after the results.", "structure": {"cell": {"a": 7.422, "b": 4.93, "c": 5.549}, "sites": [["In", "2a", 0, 0.2851, 0], ["B", "2a", 0, 0.7568, 0.5025], ["F", "2a", 0, 0.4744, 0.5361], ["F", "2a", 0, 0.8783, 0.7328], ["F", "4b", 0.1533, 0.8361, 0.3737]], "relaxed_in": "r²SCAN", "starting_structure": "a calculated one from the Alexandria database"}, "values": {"electronic_permittivity": 2.29, "refractive_index": 1.51, "principal_refractive_indices": [1.509, 1.517, 1.517], "birefringence": 0.008, "reflectance_below_the_gap": 0.042, "electronic_polarisability_Å3_per_formula_unit": 7.3, "electronic_permittivity_tensor": [[2.3, 0, 0], [0, 2.28, 0], [0, 0, 2.3]], "born_charges_e": [{"site": "In", "mean": 1.71, "tensor": [[1.68, 0, 0], [0, 1.59, 0.15], [0, 0.17, 1.86]]}, {"site": "B", "mean": 2.5, "tensor": [[2.55, 0, 0], [0, 2.39, 0.22], [0, -0.05, 2.55]]}, {"site": "F1", "mean": -1.04, "tensor": [[-0.55, 0, 0], [0, -1.33, 0.17], [0, 0.19, -1.25]]}, {"site": "F2", "mean": -1.07, "tensor": [[-0.53, 0, 0], [0, -1.23, -0.67], [0, -0.61, -1.47]]}, {"site": "F3", "mean": -1.04, "tensor": [[-1.58, -0.03, 0.11], [-0.03, -0.71, 0.12], [0.19, 0.2, -0.85]]}]}, "ground_state": {"method": "r²SCAN", "program": "dft", "energy_above_hull_meV_per_atom": 16, "magnetic_order": "none"}, "notes_on_the_results": {"notes": ["The remaining notes are on the crystal's structure and ground state.", "The crystal's relaxation moved far from the starting structure.", "The crystal lies 16 meV per atom above another structure of this formula, a measured one (COD 1511123) in space group Pnma."]}, "run_times": {"this_property": ["HSE06 single point (12 atoms, 18 k-points): 15 s on 16 vCPUs (Intel Xeon).", "HSE06 DFPT permittivity and Born charges with their ground state (12 atoms, 18 k-points, further k-points of its own for the field's response): 88 s on 16 vCPUs (Intel Xeon).", "Together these used 27 vCPU-minutes."]}}